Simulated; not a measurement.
{"formula": "C8H8Br4", "space_group": "P2_1/c", "property": "spin–orbit splittings at the band edges", "method": {"name": "r²SCAN with spin–orbit coupling", "program": "dft", "known_error": "In our tests on 11 semiconductors with no atom heavier than tellurium, r²SCAN's split-off energies were typically 5% under the measured ones (in Carrier and Wei, arXiv:cond-mat/0403409), while its gaps are usually too narrow, and its spin splittings have had only one test against measurement (Sakano et al., arXiv:1205.3005)."}, "notes": ["The bands, and so the gap, were made self-consistent with spin–orbit coupling, with no atom moved.", "The crystal has an inversion, which with time reversal keeps every level twofold, so no band's spins are split.", "Coordinates of k are in the reciprocal axes of the conventional cell.", "The remaining notes are on the crystal's structure and ground state.", "In a crystal of molecules, the gap in r²SCAN+rVV10 was typically 35 to 45% narrower than by G₀W₀ in our tests."], "values": {"r²SCAN_gap_without_the_coupling_eV": 3.48, "r²SCAN_gap_with_the_coupling_eV": 3.47, "valence_top_at": "Γ", "conduction_bottom_at": "zone-boundary point k = (0, 0.5, 0.5)", "valence_spin_splitting_meV": 0, "valence_spin_splitting_coefficient_α_eV_Å": 0, "conduction_spin_splitting_meV": 0, "conduction_spin_splitting_coefficient_α_eV_Å": 0}, "structure": {"cell": {"a": 6.513, "b": 12.261, "c": 8.141, "beta": 127.42}, "sites": [["C", "4e", 0.0653, 0.1077, 0.4648], ["C", "4e", 0.2103, 0.5752, 0.1397], ["C", "4e", 0.2423, 0.0088, 0.523], ["C", "4e", 0.4089, 0.6193, 0.3173], ["H", "4e", 0.0839, 0.1633, 0.3702], ["H", "4e", 0.1326, 0.1515, 0.607], ["H", "4e", 0.1915, 0.5289, 0.8805], ["H", "4e", 0.4414, 0.037, 0.6111], ["Br", "4e", 0.2389, 0.0879, 0.0587], ["Br", "4e", 0.3727, 0.7228, 0.4713]], "relaxed_in": "r²SCAN+rVV10", "starting_structure": "a measured one from the Crystallography Open Database"}, "ground_state": {"method": "r²SCAN+rVV10", "program": "dft", "energy_above_hull_meV_per_atom": 183, "magnetic_order": "none"}, "notes_on_the_results": {"notes": ["Without the coupling, neither edge is a threefold level that lies clear of the other bands, so no split-off energy is given."]}, "run_times": {"this_property": ["r²SCAN single point (40 atoms, 18 k-points): 13 s on 4 vCPUs (AMD EPYC).", "r²SCAN single point (40 atoms, 80 k-points): 12 s on 16 vCPUs (AMD EPYC).", "r²SCAN single point with band energies, 4 runs (40 atoms, 18 k-points): from 7 s (bands at 6 k-points) to 13 s (bands at 69 k-points) on 16 vCPUs (AMD EPYC), summing to 39 s.", "r²SCAN+SOC single point with band energies (40 atoms, 18 k-points, with a search for the band edges over many further k-points): 23 s on 16 vCPUs (AMD EPYC).", "Together these used 21 vCPU-minutes."]}}